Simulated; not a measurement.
{"reaction": "P(nPr)3 → PH(nPr)2 + propene", "what": "β-Hydride elimination from nPr in tripropylphosphine, in the gas", "ligands": {"nPr": "propyl"}, "about": "Each species is calculated as one uncharged molecule in vacuum, in its lowest form found, whatever its form in a real solid, liquid or vapour. Molecules are chosen to fill series, and some have never been made.", "series": ["β-Hydride elimination from nPr in M(nPr)3, in the gas", "β-Hydride elimination from X in PX3, in the gas"], "method": {"program": "The DFT code, in Gaussian basis sets, with all electrons and scalar relativity (X2C).", "structures": "Shapes, conformers and spins were searched with the learned potential OrbMol-v2. The lowest few of each spin were then relaxed in PBE0-D3(BJ), which also gave the harmonic vibrations. That used x2c-TZVPPall on C and H, and the energies' basis on other atoms.", "energies": "Single points on those structures, each with a search for lower electronic states, in x2c-TZVPPall (quadruple zeta from K on) with added diffuse functions, and with no counterpoise correction. Open shells are unrestricted, and so is a singlet where that lowers it. Each species has the spin that is lowest in ωB97M-V, which is the main method. ωB97M(2) is a double hybrid.", "CCSD(T)": "On restricted Hartree–Fock orbitals, in x2c-TZVPPall, plus MP2's change on going to x2c-QZVPPall with added diffuse functions. Hf to Hg instead have cc-pwCVTZ-PP and cc-pwCVQZ-PP, with core potentials. The valence is correlated, with any shells just under it, and the rest is frozen. It isn't extrapolated to a complete basis.", "thermal_terms": "An ideal gas at 1 bar, of rigid rotors with PBE0-D3(BJ)'s unscaled harmonic vibrations. The entropy of modes under about 100 cm⁻¹ is damped by Grimme's formula. Only one conformer counts, so entropies and free energies of floppy molecules are rough. All the methods share these terms, and the spin–orbit shift.", "charges_and_bond_orders": "Intrinsic charges and spin populations come from the DFT code's own form of intrinsic atomic orbitals, and bond orders are Wiberg–Mayer indices in similar orbitals.", "spin_orbit_coupling": "Only degenerate radicals' first-order lowering is counted, from their PBE0 orbitals, or for a free atom from the DFT code's built-in PBE atom."}, "check_against_measurements": "This kind of step is unchecked, as the check had no such case. On 16 measured enthalpies of reductive elimination (of H2, CH4, SiH4 or a halogen, mostly from groups 13 and 14), ωB97M-V is off by a mean of 11 kJ/mol (3.7%), and passes the marks that were set beforehand.", "check_of_the_search": "Of 139 random reactions that were searched again, with 2.5 times the effort and other random starts, 0 of 263 species and 2 of 32 saddles came out over 4 kJ/mol lower. The largest fall in a barrier was 41 kJ/mol (13%). The reaction enthalpies moved by a mean of 0.1 kJ/mol (0.04%). That leaves out 1 whose repeat hadn't ended.", "products_less_reactants": {"enthalpy_at_298_K_kJ_per_mol": {"ωB97M-V": 103.4, "PBE0-D3(BJ)": 113.4, "r²SCAN-D4": 104.1, "ωB97M(2)": 105.0, "CCSD(T)": 101.0}, "agreement": "The 5 values agree on its sign. They span 12 kJ/mol, or 12% of ωB97M-V's.", "its_parts_kJ_per_mol": {"ωB97M-V electronic energy": 118.3, "spin–orbit shift": 0.0, "PBE0-D3(BJ) zero-point energy": -16.4, "heating to 298 K": 1.5}, "PBE0-D3(BJ)_entropy_at_298_K_J_per_mol_K": 187, "ωB97M-V_Gibbs_energy_at_1_bar_kJ_per_mol": {"298 K": 48, "500 K": 8, "700 K": -32}, "D3(BJ)_dispersion's_part_of_PBE0's_value_kJ_per_mol": 15.5}, "barrier": {"path": "One step, in the reactant's spin, in which a hydrogen moves from the ligand's β carbon to the centre, through a four-membered ring. No other mechanism was searched, and one may be faster.", "search": "It's the lowest found in 48 tries with the learned potential OrbMol-v2, refined in PBE0-D3(BJ). It was followed downhill to both sides in PBE0-D3(BJ) too.", "check_against_measurements": "This reaction counts as unchecked, as the check had too few cases like it. A check on 9 measured activation energies (of β-hydride elimination from alkyls of B, Al and Ga, and of the decay of SiH4, Si2H6 and GeH4) missed its marks, as only 5 gave a saddle in PBE0. With ωB97M-V added for such saddles, 9 of the same cases give one, and ωB97M-V is off by a mean of 10 kJ/mol (6.3%), and most on Si2H6, whose saddle lies under its products. Its changes between like molecules are 83% off, and too few are clear for a verdict.", "from_the_separate_reactants_to_the_saddle_without_tunnelling": {"enthalpy_at_298_K_kJ_per_mol": {"ωB97M-V": 306.2, "PBE0-D3(BJ)": 284.5, "r²SCAN-D4": 269.9, "ωB97M(2)": 304.0, "CCSD(T)": 297.3}, "agreement": "The 5 values agree on its sign. They span 36 kJ/mol, or 12% of ωB97M-V's.", "its_parts_kJ_per_mol": {"ωB97M-V electronic energy": 325.5, "spin–orbit shift": 0.0, "PBE0-D3(BJ) zero-point energy": -19.6, "heating to 298 K": 0.3}, "PBE0-D3(BJ)_entropy_at_298_K_J_per_mol_K": 8, "ωB97M-V_Gibbs_energy_at_1_bar_kJ_per_mol": {"298 K": 304, "500 K": 302, "700 K": 299}, "D3(BJ)_dispersion's_part_of_PBE0's_value_kJ_per_mol": -0.4}, "saddle_in_PBE0-D3(BJ)": {"imaginary_wavenumber_cm⁻¹": 1232, "breaking": [{"bond": "C–H", "length_Å": 1.646, "order": 0.25}, {"bond": "P–C", "length_Å": 2.169, "order": 0.66}], "forming": [{"bond": "P–H", "length_Å": 1.561, "order": 0.69}], "moving_hydrogen's_intrinsic_charge_e": 0.05, "centre's_intrinsic_charge_e": 0.53, "atoms_Å": "P 0.000 0.000 0.000; C -0.995 -2.580 1.965; C -1.091 -1.118 2.367; C -1.461 -0.225 1.193; H -0.716 -3.213 2.809; H -1.952 -2.940 1.579; H -0.249 -2.721 1.180; H -1.822 -1.004 3.172; H -0.129 -0.790 2.779; H -2.360 -0.590 0.689; H -1.679 0.797 1.529; C -2.741 -0.082 -3.194; C -1.805 -0.583 -2.107; C -1.049 0.549 -1.427; H -3.500 0.587 -2.781; H -3.258 -0.908 -3.688; H -2.194 0.474 -3.959; H -2.375 -1.158 -1.373; H -1.077 -1.278 -2.536; H -0.412 1.043 -2.162; H -1.749 1.301 -1.049; C 3.203 -0.632 -1.121; C 2.054 0.249 -1.510; C 1.642 1.272 -0.626; H 4.159 -0.097 -1.117; H 3.304 -1.489 -1.790; H 3.053 -1.020 -0.105; H 0.905 -0.806 -0.984; H 1.815 0.349 -2.562; H 1.159 2.161 -1.015; H 2.221 1.453 0.272"}}, "rates": {"method": "Transition-state theory for this one path, with no tunnelling or recrossing. It's capped where the step or its reverse would outrun the collisions of hard spheres 5 Å across. It's the forward rate alone, in the high-pressure limit, so a small molecule at a reactor's pressure can be far slower, and a surface far faster. The rates aren't checked against measurements, and an error of 10 kJ/mol changes one 8-fold at 300 °C. The methods share their entropies, whose error can be tenfold too, and isn't in the spread.", "200 °C": {"log10_of_the_rate_per_s": {"ωB97M-V": -20.3, "PBE0-D3(BJ)": -18.0, "r²SCAN-D4": -16.3, "ωB97M(2)": -20.1, "CCSD(T)": -19.4}, "spread_across_methods_in_powers_of_ten": 4.0, "in_ωB97M-V": {"set_by": "the saddle", "ΔH_kJ_per_mol": 307, "log10_of_the_prefactor_of_exp(−ΔH/RT)_per_s": 13.5}}, "300 °C": {"log10_of_the_rate_per_s": {"ωB97M-V": -14.3, "PBE0-D3(BJ)": -12.4, "r²SCAN-D4": -11.0, "ωB97M(2)": -14.1, "CCSD(T)": -13.5}, "spread_across_methods_in_powers_of_ten": 3.3, "in_ωB97M-V": {"set_by": "the saddle", "ΔH_kJ_per_mol": 307, "log10_of_the_prefactor_of_exp(−ΔH/RT)_per_s": 13.7}}, "400 °C": {"log10_of_the_rate_per_s": {"ωB97M-V": -10.1, "PBE0-D3(BJ)": -8.4, "r²SCAN-D4": -7.3, "ωB97M(2)": -9.9, "CCSD(T)": -9.4}, "spread_across_methods_in_powers_of_ten": 2.8, "in_ωB97M-V": {"set_by": "the saddle", "ΔH_kJ_per_mol": 307, "log10_of_the_prefactor_of_exp(−ΔH/RT)_per_s": 13.7}}}, "species": [{"species": "P(nPr)3", "name": "tripropylphosphine", "formula": "C9H21P", "spin": "singlet", "starts_relaxed": {"by the learned potential": 52, "by DFT, until clearly higher": 2}, "in_PBE0-D3(BJ)": {"bonds_to_the_centre": [{"ligand": "nPr", "count": 3, "distances_Å": {"P–C": 1.848}, "bond_order": 0.96, "relaxed_force_constant_N_per_m": 278, "ligand's_intrinsic_charge_e": -0.17}], "angles_degrees": {"C–P–C": [99, 102]}, "centre's_charge_e": {"intrinsic": 0.52, "Bader": 1.49}, "dipole_moment_D": 1.36, "highest_filled_level_eV": -6.13, "orbital_gap_eV": 5.91, "zero_point_energy_kJ_per_mol": 747.1, "entropy_at_298_K_J_per_mol_K": 489, "strongest_harmonic_infrared_bands_[cm⁻¹,km/mol]": [[1094, 29], [3040, 129], [3049, 68], [3085, 43], [3116, 236]], "atoms_Å": "P 0.000 0.000 0.000; C -3.050 0.865 2.754; C -2.358 0.329 1.513; C -0.903 0.763 1.420; H -4.094 0.549 2.800; H -2.555 0.512 3.662; H -3.032 1.958 2.774; H -2.411 -0.764 1.501; H -2.898 0.667 0.623; H -0.833 1.855 1.384; H -0.367 0.447 2.322; C -1.722 2.762 -2.744; C -1.004 2.289 -1.490; C -0.850 0.777 -1.450; H -1.177 2.465 -3.643; H -1.826 3.849 -2.761; H -2.723 2.330 -2.809; H -0.020 2.763 -1.435; H -1.554 2.629 -0.608; H -1.832 0.297 -1.514; H -0.307 0.431 -2.336; C 3.816 1.480 -0.944; C 2.484 0.763 -1.096; C 1.562 0.983 0.094; H 3.672 2.557 -0.835; H 4.461 1.316 -1.809; H 4.350 1.128 -0.058; H 2.653 -0.310 -1.230; H 1.991 1.107 -2.010; H 1.344 2.050 0.214; H 2.065 0.663 1.012"}}, {"species": "PH(nPr)2", "name": "dipropylphosphine", "formula": "C6H15P", "spin": "singlet", "starts_relaxed": {"by the learned potential": 32, "by DFT, until clearly higher": 3}, "in_PBE0-D3(BJ)": {"bonds_to_the_centre": [{"ligand": "H", "count": 1, "distances_Å": {"P–H": 1.423}, "bond_order": 0.96, "relaxed_force_constant_N_per_m": 322, "ligand's_intrinsic_charge_e": -0.03}, {"ligand": "nPr", "count": 2, "distances_Å": {"P–C": 1.851}, "bond_order": 0.98, "relaxed_force_constant_N_per_m": 273, "ligand's_intrinsic_charge_e": -0.15}], "angles_degrees": {"C–P–C": [102], "C–P–H": [97]}, "centre's_charge_e": {"intrinsic": 0.34, "Bader": 1.48}, "dipole_moment_D": 1.5, "highest_filled_level_eV": -6.53, "orbital_gap_eV": 6.31, "zero_point_energy_kJ_per_mol": 521.4, "entropy_at_298_K_J_per_mol_K": 411, "strongest_harmonic_infrared_bands_[cm⁻¹,km/mol]": [[1494, 29], [2367, 80], [3040, 54], [3048, 70], [3117, 154]], "atoms_Å": "P 0.000 0.000 0.000; H -0.968 -0.932 0.467; C -0.557 1.970 3.723; C -0.249 0.835 2.760; C -0.276 1.280 1.308; H -1.548 2.389 3.533; H 0.168 2.782 3.617; H -0.530 1.634 4.761; H 0.733 0.415 2.999; H -0.968 0.022 2.901; H -1.244 1.733 1.070; H 0.463 2.070 1.138; C 3.998 -0.806 0.964; C 2.749 -0.043 0.557; C 1.493 -0.899 0.628; H 4.888 -0.174 0.913; H 3.914 -1.181 1.987; H 4.162 -1.666 0.311; H 2.865 0.347 -0.459; H 2.632 0.832 1.205; H 1.610 -1.778 -0.014; H 1.341 -1.269 1.645"}}, {"species": "propene", "name": "propene", "formula": "C3H6", "smiles": "C=CC", "spin": "singlet"}], "run_times": ["search over shapes, conformers and spins, with the learned potential OrbMol-v2, 3 runs (9 to 31 atoms): 18 to 158 s each on 4 vCPUs (AMD EPYC).", "PBE0-D3(BJ) relaxations and vibrations, in the DFT code (31 atoms): 173 s on 16 vCPUs (AMD EPYC).", "single points in four functionals, with PBE0's charges and bond orders, in the DFT code, 2 runs (31 atoms): 102 to 165 s each on 16 vCPUs (AMD EPYC).", "PBE0-D3(BJ) relaxations and vibrations, in the DFT code (22 atoms): 166 s on 8 vCPUs (Intel Xeon).", "single points in four functionals, with PBE0's charges and bond orders, in the DFT code (22 atoms): 114 s on 8 vCPUs (AMD EPYC).", "PBE0-D3(BJ) relaxations and vibrations, in the DFT code (9 atoms): 12 s on 4 vCPUs (AMD EPYC).", "single points in four functionals, with PBE0's charges and bond orders, in the DFT code (9 atoms): 27 s on 4 vCPUs (AMD EPYC).", "CCSD(T) in a triple-zeta basis, and MP2 in a quadruple-zeta one, in the DFT code, 2 runs (31 atoms): 38 to 44 s each on one H200.", "CCSD(T) in a triple-zeta basis, and MP2 in a quadruple-zeta one, in the DFT code (22 atoms): 475 s on 16 vCPUs (AMD EPYC).", "CCSD(T) in a triple-zeta basis, and MP2 in a quadruple-zeta one, in the DFT code (9 atoms): 7 s on 8 vCPUs (AMD EPYC).", "search for the saddle point, with the learned potential OrbMol-v2 (31 atoms): 822 s on 4 vCPUs (AMD EPYC).", "PBE0-D3(BJ) saddle search and vibrations, in the DFT code (31 atoms): 291 s on 16 vCPUs (AMD EPYC)."]}